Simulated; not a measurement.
{"formula": "Ti5MnRu6", "space_group": "Immm", "property": "Mössbauer parameters", "of": {"nucleus": "99Ru"}, "method": {"name": "r²SCAN", "program": "dft", "known_error": "In our tests its isomer shifts missed 11 measured ones by 0.06 mm/s on average, of a range of 1.9."}, "notes": ["The parameters are for atoms at rest. Velocities are for the γ ray of 89.4 keV. The coupling is eQVzz, for the excited level's tabulated quadrupole moment Q of +231 mb (Stone, IAEA, INDC(NDS)-0833, 2021). A site's number counts its element's sites in the structure's order.", "The hyperfine field rests on the calculated magnetic order, leaves out its orbital and dipolar parts, which can be as large, and isn't given as a value. In our tests on two oxides, with parallel spins, it was 0.9 and 2.9 times the measured one.", "The isomer shift is against Ru metal, from the density at the nucleus by a straight line that is fitted to the measured shifts of 11 sites. Four of those are complex ions, which we calculated in salts of our own choice. We haven't compared this nucleus's calculated couplings with measured ones.", "The gradients are those of the magnetic state, whose order, uneven filling of the orbitals or slight distortion can give a site a gradient or an asymmetry that the structure's symmetry forbids.", "The remaining notes are on the crystal's structure and ground state.", "r²SCAN can give a metal moments that are too large, or that the real one lacks, and can choose the wrong order."], "values": {"sites": {"Ru1": {"isomer_shift_mm_per_s": -0.03, "quadrupole_coupling_mm_per_s": 0.25, "Vzz_1e21_V_per_m2": 3.19, "asymmetry": 0.79, "Vzz_axis": "along c", "contact_hyperfine_field_T": null}, "Ru2": {"isomer_shift_mm_per_s": 0.0, "quadrupole_coupling_mm_per_s": -0.19, "Vzz_1e21_V_per_m2": -2.46, "asymmetry": 0.37, "Vzz_axis": "along its bonds to Mn and Ti", "contact_hyperfine_field_T": null}}, "mean_isomer_shift_mm_per_s": -0.01}, "structure": {"cell": {"a": 4.32, "b": 6.133, "c": 12.944}, "sites": [["Ti", "2a", 0, 0, 0], ["Ti", "4i", 0, 0, 0.3388], ["Ti", "4j", 0.5, 0, 0.1682], ["Mn", "2d", 0.5, 0, 0.5], ["Ru", "4h", 0, 0.2558, 0.5], ["Ru", "8l", 0, 0.2481, 0.1681]], "relaxed_in": "r²SCAN", "starting_structure": "a calculated one from the Alexandria database"}, "ground_state": {"method": "r²SCAN", "program": "dft", "energy_above_hull_meV_per_atom": 4, "magnetic_order": "ferromagnetic"}, "notes_on_the_results": {"notes": ["At Ru1 the calculation gives a contact hyperfine field of −16.6 T, counted as positive along the crystal's net spin moment.", "At Ru2 the calculation gives a contact hyperfine field of −9.5 T, counted as positive along the crystal's net spin moment.", "By Löwdin's projections, Ru1's d orbitals hold 7.48 electrons, and dxy + dx²−y² − (dxz + dyz)/2 − dz² is +0.03, with z along the axis of Vzz; Ru2's d orbitals hold 7.45 electrons, and dxy + dx²−y² − (dxz + dyz)/2 − dz² is −0.02, with z along the axis of Vzz. These counts move charge from anions to cations, so they compare only between sites with like neighbours, and to about 0.03 electron. A positive imbalance makes Vzz more positive, but uneven p orbitals, which aren't counted, often outweigh it."]}, "run_times": {"this_property": ["r²SCAN single point with electric field gradients, 2 runs (12 atoms, spin-polarised): 30 s (540 k-points) and 49 s (1,125 k-points) on 16 vCPUs (AMD EPYC).", "r²SCAN single point (12 atoms, 576 k-points, spin-polarised): 27 s on 16 vCPUs (AMD EPYC).", "Together these used 28 vCPU-minutes."]}}